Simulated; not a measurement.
{"material": "amorphous Nb₀.₆Ga₀.₄O₂.₁ on 4H-SiC", "family": "amorphous insulators on GaN and silicon carbide", "design": {"channel": "4H-SiC", "host": "Nb", "guest": "Ga", "share": 0.4, "nitrogen": 0}, "what": "one periodic stack of amorphous Nb₀.₆Ga₀.₄O₂.₁ and 4H-SiC(0001), with two interfaces", "formula": "Ga13Nb19C120H24O79Si120", "method": "Quenched from the melt with the learned potential PET-MAD, and partly relaxed in r²SCAN with the channel's inner planes held. The barriers use this stack's line-up, HSE06 edges for the channel, and dielectric-dependent PBE0 edges for the vibrating glass. The channel is two mirrored halves, whose backs are capped with hydrogen and face each other across a gap.", "check_against_measurements": {"summary": "Barriers for holes were compared with 18 photoemission values from three groups, mostly of simple oxides on GaN. A change of insulator within one group's values was 0.63 eV off, against 1.03 eV for predicting no change, but among the metal oxides alone it was hardly better than predicting no change. Barriers for electrons failed the same check (1.6 eV off, no better than no change), and oxynitrides, the interface's own dipole and the other properties are unchecked.", "properties": {"barrier for holes": {"bar": "missed, with an error in a change of 0.63 eV, where 0.5 was allowed and predicting no change gives 1.03", "least_change_taken_as_resolved": "0.65 eV"}}, "failed": {"barrier for electrons": "an error in a change of 1.63 eV, against a bar of 0.50 and 1.60 for predicting no change"}}, "known_limit": "Against 12 measured cases on GaN and SiC, ten of this method's conduction edges were within about 0.8 eV, as often high as low. MgO's was about 3 eV too low, and that of an oxide of Al and Ti 1.5 eV too high. So a change in the barrier for electrons between insulators was no better than predicting none.", "caveats": ["By our own rule, a cell is partly crystallised if its cations' strongest Bragg peak is over half a perfect crystal's. Glassy ones have 0.15 to 0.4 of it, and some lie between.", "The hybrid's gaps of these glasses can miss those of real films by about 2 eV either way. Silica's is 9.9 eV against a measured 8.9 (Afanas'ev and Stesmans, 2000), and MgO's barriers on GaN are 2.3 eV for holes and 0.1 for electrons, against a measured 1.2 and 2.8 (Supardan and colleagues, 2019)."], "quench_ps": 13.8, "partly_crystallised": false, "strongest_bragg_peak_of_the_cations": 0.278, "barriers_ev": {"electrons": -0.555, "holes": 2.969}, "r2scan_gap_at_one_k_point_ev": 1.294, "largest_force_left_ev_angstrom": 0.441, "structure_from_learned_potential": {"lattice_angstrom": [[9.228, 5.328, 0.0], [-9.228, 5.328, 0.0], [0.0, 0.0, 49.954]], "sites_fractional": [["Si", 0.9966, 0.5019, 0.5488], ["Si", 0.1637, 0.8365, 0.5495], ["Si", 0.998, 0.0013, 0.5492], ["Si", 0.168, 0.3366, 0.5497], ["Si", 0.3308, 0.6655, 0.55], ["Si", 0.3364, 0.1731, 0.5492], ["Si", 0.5025, 0.5009, 0.5473], ["Si", 0.6647, 0.8319, 0.5483], ["Si", 0.5002, 0.0015, 0.5483], ["Si", 0.6675, 0.3338, 0.5473], ["Si", 0.8323, 0.6668, 0.5472], ["Si", 0.8327, 0.1657, 0.5491], ["C", 0.1655, 0.669, 0.537], ["C", 0.3328, 0.0025, 0.537], ["C", 0.1662, 0.1679, 0.537], ["C", 0.334, 0.5015, 0.536], ["C", 0.4975, 0.8329, 0.5367], ["C", 0.5013, 0.334, 0.5351], ["C", 0.6671, 0.6684, 0.5351], ["C", 0.8323, 0.0002, 0.5362], ["C", 0.6675, 0.1669, 0.5356], ["C", 0.832, 0.5006, 0.535], ["C", 0.9986, 0.8357, 0.5358], ["C", 0.9992, 0.3345, 0.5369], ["Si", 0.1665, 0.6671, 0.4988], ["Si", 0.333, 0.0005, 0.4987], ["Si", 0.1666, 0.1669, 0.4988], ["Si", 0.3331, 0.5003, 0.4985], ["Si", 0.4992, 0.8329, 0.4986], ["Si", 0.5, 0.3332, 0.4978], ["Si", 0.6667, 0.6671, 0.4978], ["Si", 0.8333, 0.0, 0.4984], ["Si", 0.667, 0.1667, 0.4981], ["Si", 0.8331, 0.5, 0.4978], ["Si", 0.9999, 0.834, 0.4983], ["Si", 0.9998, 0.3336, 0.4988], ["C", 0.1667, 0.5, 0.4857], ["C", 0.3333, 0.8333, 0.4857], ["C", 0.1667, 1.0, 0.4857], ["C", 0.3333, 0.3333, 0.4857], ["C", 0.5, 0.6667, 0.4857], ["C", 0.5, 0.1667, 0.4857], ["C", 0.6667, 0.5, 0.4857], ["C", 0.8333, 0.8333, 0.4857], ["C", 0.6667, 1.0, 0.4857], ["C", 0.8333, 0.3333, 0.4857], ["C", 0.0, 0.6667, 0.4857], ["C", 0.0, 0.1667, 0.4857], ["Si", 0.1667, 0.5, 0.4478], ["Si", 0.3333, 0.8333, 0.4478], ["Si", 0.1667, 1.0, 0.4478], ["Si", 0.3333, 0.3333, 0.4478], ["Si", 0.5, 0.6667, 0.4478], ["Si", 0.5, 0.1667, 0.4478], ["Si", 0.6667, 0.5, 0.4478], ["Si", 0.8333, 0.8333, 0.4478], ["Si", 0.6667, 1.0, 0.4478], ["Si", 0.8333, 0.3333, 0.4478], ["Si", 0.0, 0.6667, 0.4478], ["Si", 0.0, 0.1667, 0.4478], ["C", 0.1667, 0.6667, 0.4352], ["C", 0.3333, 0.0, 0.4352], ["C", 0.1667, 0.1667, 0.4352], ["C", 0.3333, 0.5, 0.4352], ["C", 0.5, 0.8333, 0.4352], ["C", 0.5, 0.3333, 0.4352], ["C", 0.6667, 0.6667, 0.4352], ["C", 0.8333, 0.0, 0.4352], ["C", 0.6667, 0.1667, 0.4352], ["C", 0.8333, 0.5, 0.4352], ["C", 0.0, 0.8333, 0.4352], ["C", 0.0, 0.3333, 0.4352], ["Si", 0.1667, 0.6667, 0.3974], ["Si", 0.3333, 0.0, 0.3974], ["Si", 0.1667, 0.1667, 0.3974], ["Si", 0.3333, 0.5, 0.3974], ["Si", 0.5, 0.8333, 0.3974], ["Si", 0.5, 0.3333, 0.3974], ["Si", 0.6667, 0.6667, 0.3974], ["Si", 0.8333, 0.0, 0.3974], ["Si", 0.6667, 0.1667, 0.3974], ["Si", 0.8333, 0.5, 0.3974], ["Si", 0.0, 0.8333, 0.3974], ["Si", 0.0, 0.3333, 0.3974], ["C", 1.0, 0.5, 0.3849], ["C", 0.1667, 0.8333, 0.3849], ["C", 0.0, 0.0, 0.3849], ["C", 0.1667, 0.3333, 0.3849], ["C", 0.3333, 0.6667, 0.3849], ["C", 0.3333, 0.1667, 0.3849], ["C", 0.5, 0.5, 0.3849], ["C", 0.6667, 0.8333, 0.3849], ["C", 0.5, 1.0, 0.3849], ["C", 0.6667, 0.3333, 0.3849], ["C", 0.8333, 0.6667, 0.3849], ["C", 0.8333, 0.1667, 0.3849], ["Si", 1.0, 0.5, 0.347], ["Si", 0.1667, 0.8333, 0.347], ["Si", 0.0, 0.0, 0.347], ["Si", 0.1667, 0.3333, 0.347], ["Si", 0.3333, 0.6667, 0.347], ["Si", 0.3333, 0.1667, 0.347], ["Si", 0.5, 0.5, 0.347], ["Si", 0.6667, 0.8333, 0.347], ["Si", 0.5, 1.0, 0.347], ["Si", 0.6667, 0.3333, 0.347], ["Si", 0.8333, 0.6667, 0.347], ["Si", 0.8333, 0.1667, 0.347], ["C", 0.1667, 0.6667, 0.3343], ["C", 0.3333, 0.0, 0.3343], ["C", 0.1667, 0.1667, 0.3343], ["C", 0.3333, 0.5, 0.3343], ["C", 0.5, 0.8333, 0.3343], ["C", 0.5, 0.3333, 0.3343], ["C", 0.6667, 0.6667, 0.3343], ["C", 0.8333, 0.0, 0.3343], ["C", 0.6667, 0.1667, 0.3343], ["C", 0.8333, 0.5, 0.3343], ["C", 0.0, 0.8333, 0.3343], ["C", 0.0, 0.3333, 0.3343], ["H", 0.1667, 0.6667, 0.3129], ["H", 0.3333, 0.0, 0.3129], ["H", 0.1667, 0.1667, 0.3129], ["H", 0.3333, 0.5, 0.3129], ["H", 0.5, 0.8333, 0.3129], ["H", 0.5, 0.3333, 0.3129], ["H", 0.6667, 0.6667, 0.3129], ["H", 0.8333, 0.0, 0.3129], ["H", 0.6667, 0.1667, 0.3129], ["H", 0.8333, 0.5, 0.3129], ["H", 0.0, 0.8333, 0.3129], ["H", 0.0, 0.3333, 0.3129], ["Si", 0.993, 0.5015, 0.9987], ["Si", 0.1629, 0.8373, 1.0], ["Si", 0.0022, 0.0027, 0.0005], ["Si", 0.1662, 0.339, 0.9977], ["Si", 0.3315, 0.6715, 0.0004], ["Si", 0.3359, 0.1708, 0.0004], ["Si", 0.4982, 0.5017, 0.0003], ["Si", 0.6649, 0.8331, 0.001], ["Si", 0.5005, 0.0032, 0.9995], ["Si", 0.6662, 0.3391, 0.9999], ["Si", 0.8334, 0.672, 0.0002], ["Si", 0.8289, 0.1627, 0.9979], ["C", 0.1631, 0.6682, 0.0118], ["C", 0.3329, 0.0015, 0.0125], ["C", 0.1679, 0.1721, 0.0118], ["C", 0.3318, 0.5039, 0.0122], ["C", 0.4993, 0.8365, 0.0131], ["C", 0.5001, 0.337, 0.0132], ["C", 0.665, 0.6674, 0.013], ["C", 0.8329, 0.0006, 0.0123], ["C", 0.6665, 0.1698, 0.0115], ["C", 0.8313, 0.5037, 0.013], ["C", 0.9995, 0.8362, 0.0133], ["C", 0.996, 0.3332, 0.0106], ["Si", 0.1658, 0.6666, 0.05], ["Si", 0.3333, 0.0001, 0.0502], ["Si", 0.167, 0.1681, 0.0499], ["Si", 0.3328, 0.5005, 0.0501], ["Si", 0.4997, 0.8339, 0.0505], ["Si", 0.5002, 0.3342, 0.0506], ["Si", 0.6663, 0.6665, 0.0505], ["Si", 0.8334, 0.0004, 0.0502], ["Si", 0.6669, 0.1673, 0.0498], ["Si", 0.833, 0.5006, 0.0503], ["Si", 0.0, 0.8337, 0.0506], ["Si", 0.999, 0.3331, 0.0493], ["C", 0.1667, 0.5, 0.0629], ["C", 0.3333, 0.8333, 0.0629], ["C", 0.1667, 1.0, 0.0629], ["C", 0.3333, 0.3333, 0.0629], ["C", 0.5, 0.6667, 0.0629], ["C", 0.5, 0.1667, 0.0629], ["C", 0.6667, 0.5, 0.0629], ["C", 0.8333, 0.8333, 0.0629], ["C", 0.6667, 1.0, 0.0629], ["C", 0.8333, 0.3333, 0.0629], ["C", 0.0, 0.6667, 0.0629], ["C", 0.0, 0.1667, 0.0629], ["Si", 0.1667, 0.5, 0.1008], ["Si", 0.3333, 0.8333, 0.1008], ["Si", 0.1667, 1.0, 0.1008], ["Si", 0.3333, 0.3333, 0.1008], ["Si", 0.5, 0.6667, 0.1008], ["Si", 0.5, 0.1667, 0.1008], ["Si", 0.6667, 0.5, 0.1008], ["Si", 0.8333, 0.8333, 0.1008], ["Si", 0.6667, 1.0, 0.1008], ["Si", 0.8333, 0.3333, 0.1008], ["Si", 0.0, 0.6667, 0.1008], ["Si", 0.0, 0.1667, 0.1008], ["C", 0.1667, 0.6667, 0.1134], ["C", 0.3333, 0.0, 0.1134], ["C", 0.1667, 0.1667, 0.1134], ["C", 0.3333, 0.5, 0.1134], ["C", 0.5, 0.8333, 0.1134], ["C", 0.5, 0.3333, 0.1134], ["C", 0.6667, 0.6667, 0.1134], ["C", 0.8333, 0.0, 0.1134], ["C", 0.6667, 0.1667, 0.1134], ["C", 0.8333, 0.5, 0.1134], ["C", 0.0, 0.8333, 0.1134], ["C", 0.0, 0.3333, 0.1134], ["Si", 0.1667, 0.6667, 0.1512], ["Si", 0.3333, 0.0, 0.1512], ["Si", 0.1667, 0.1667, 0.1512], ["Si", 0.3333, 0.5, 0.1512], ["Si", 0.5, 0.8333, 0.1512], ["Si", 0.5, 0.3333, 0.1512], ["Si", 0.6667, 0.6667, 0.1512], ["Si", 0.8333, 0.0, 0.1512], ["Si", 0.6667, 0.1667, 0.1512], ["Si", 0.8333, 0.5, 0.1512], ["Si", 0.0, 0.8333, 0.1512], ["Si", 0.0, 0.3333, 0.1512], ["C", 1.0, 0.5, 0.1637], ["C", 0.1667, 0.8333, 0.1637], ["C", 0.0, 0.0, 0.1637], ["C", 0.1667, 0.3333, 0.1637], ["C", 0.3333, 0.6667, 0.1637], ["C", 0.3333, 0.1667, 0.1637], ["C", 0.5, 0.5, 0.1637], ["C", 0.6667, 0.8333, 0.1637], ["C", 0.5, 1.0, 0.1637], ["C", 0.6667, 0.3333, 0.1637], ["C", 0.8333, 0.6667, 0.1637], ["C", 0.8333, 0.1667, 0.1637], ["Si", 1.0, 0.5, 0.2016], ["Si", 0.1667, 0.8333, 0.2016], ["Si", 0.0, 0.0, 0.2016], ["Si", 0.1667, 0.3333, 0.2016], ["Si", 0.3333, 0.6667, 0.2016], ["Si", 0.3333, 0.1667, 0.2016], ["Si", 0.5, 0.5, 0.2016], ["Si", 0.6667, 0.8333, 0.2016], ["Si", 0.5, 1.0, 0.2016], ["Si", 0.6667, 0.3333, 0.2016], ["Si", 0.8333, 0.6667, 0.2016], ["Si", 0.8333, 0.1667, 0.2016], ["C", 0.1667, 0.6667, 0.2142], ["C", 0.3333, 0.0, 0.2142], ["C", 0.1667, 0.1667, 0.2142], ["C", 0.3333, 0.5, 0.2142], ["C", 0.5, 0.8333, 0.2142], ["C", 0.5, 0.3333, 0.2142], ["C", 0.6667, 0.6667, 0.2142], ["C", 0.8333, 0.0, 0.2142], ["C", 0.6667, 0.1667, 0.2142], ["C", 0.8333, 0.5, 0.2142], ["C", 0.0, 0.8333, 0.2142], ["C", 0.0, 0.3333, 0.2142], ["H", 0.1667, 0.6667, 0.2357], ["H", 0.3333, 0.0, 0.2357], ["H", 0.1667, 0.1667, 0.2357], ["H", 0.3333, 0.5, 0.2357], ["H", 0.5, 0.8333, 0.2357], ["H", 0.5, 0.3333, 0.2357], ["H", 0.6667, 0.6667, 0.2357], ["H", 0.8333, 0.0, 0.2357], ["H", 0.6667, 0.1667, 0.2357], ["H", 0.8333, 0.5, 0.2357], ["H", 0.0, 0.8333, 0.2357], ["H", 0.0, 0.3333, 0.2357], ["O", 0.3158, 0.2536, 0.6367], ["Nb", 0.7112, 0.1342, 0.7892], ["O", 0.6593, 0.5078, 0.621], ["Nb", 0.6423, 0.1532, 0.6066], ["O", 0.0277, 0.4855, 0.7205], ["Nb", 0.0255, 0.8626, 0.6094], ["O", 0.6463, 0.4813, 0.9263], ["O", 0.8292, 0.8397, 0.6206], ["O", 0.4903, 0.1747, 0.9157], ["O", 0.7052, 0.4663, 0.8143], ["O", 0.5144, 0.0178, 0.5811], ["O", 0.572, 0.1754, 0.7744], ["Nb", 0.6625, 0.509, 0.7812], ["O", 0.7907, 0.5209, 0.7549], ["O", 0.3553, 0.2028, 0.5816], ["O", 0.016, 0.144, 0.8595], ["Nb", 0.7159, 0.9938, 0.9353], ["Nb", 0.4548, 0.3374, 0.6104], ["O", 0.3913, 0.5667, 0.9214], ["O", 0.5253, 0.2073, 0.6244], ["O", 0.3401, 0.689, 0.967], ["O", 0.7157, 0.0643, 0.6276], ["O", 0.0104, 0.9959, 0.9681], ["O", 0.2106, 0.197, 0.775], ["O", 0.1039, 0.9938, 0.9116], ["O", 0.9609, 0.8838, 0.7633], ["O", 0.9487, 0.6963, 0.9226], ["O", 0.8259, 0.9016, 0.9258], ["Ga", 0.3276, 0.8571, 0.9513], ["O", 0.3291, 0.3032, 0.9221], ["O", 0.5203, 0.5021, 0.5795], ["O", 0.5747, 0.9861, 0.8105], ["O", 0.5536, 0.7672, 0.6326], ["O", 0.5329, 0.8375, 0.9242], ["Ga", 0.4086, 0.9429, 0.8277], ["O", 0.8411, 0.3956, 0.917], ["O", 0.8443, 0.5901, 0.8655], ["O", 0.1684, 0.352, 0.9657], ["O", 0.6545, 0.8222, 0.9683], ["O", 0.8918, 0.2693, 0.678], ["Ga", 0.2509, 0.5022, 0.6045], ["O", 0.8428, 0.6853, 0.9676], ["O", 0.8349, 0.6599, 0.58], ["O", 0.1821, 0.3458, 0.6834], ["O", 0.0656, 0.2454, 0.9102], ["O", 0.9777, 0.5068, 0.5813], ["Nb", 0.3703, 0.148, 0.7791], ["O", 0.9198, 0.352, 0.8653], ["Nb", 0.1462, 0.5804, 0.8054], ["Nb", 0.6154, 0.6862, 0.6113], ["Nb", 0.982, 0.2609, 0.8379], ["O", 0.4984, 0.9962, 0.9664], ["O", 0.2822, 0.7644, 0.8134], ["O", 0.665, 0.3561, 0.9672], ["O", 0.7473, 0.0036, 0.7678], ["O", 0.1643, 0.8463, 0.9669], ["O", 0.6753, 0.3325, 0.5805], ["Ga", 0.181, 0.2948, 0.6473], ["O", 0.9704, 0.6709, 0.6262], ["O", 0.6623, 0.6854, 0.7817], ["O", 0.2672, 0.9782, 0.7588], ["O", 0.7739, 0.1245, 0.9087], ["Ga", 0.0889, 0.8264, 0.7655], ["O", 0.9696, 0.5061, 0.9666], ["O", 0.3363, 0.6966, 0.8681], ["O", 0.8078, 0.1297, 0.9654], ["O", 0.7991, 0.2435, 0.8219], ["O", 0.1516, 0.4311, 0.8283], ["Nb", 0.4494, 0.1584, 0.8789], ["O", 0.3524, 0.0745, 0.8123], ["Ga", 0.7926, 0.8666, 0.7725], ["O", 0.3598, 0.1849, 0.9682], ["O", 0.1384, 0.9741, 0.6333], ["Ga", 0.9392, 0.4811, 0.7525], ["Ga", 0.2162, 0.3923, 0.9308], ["O", 0.9699, 0.1645, 0.8023], ["Nb", 0.0767, 0.2622, 0.7713], ["O", 0.1715, 0.3437, 0.5819], ["Ga", 0.4979, 0.6698, 0.9503], ["Nb", 0.3134, 0.6827, 0.9025], ["Nb", 0.8025, 0.4409, 0.8471], ["Ga", 0.8565, 0.0258, 0.6088], ["O", 0.8208, 0.1501, 0.5821], ["O", 0.178, 0.4617, 0.7763], ["O", 0.9825, 0.5471, 0.8217], ["Nb", 0.8405, 0.5186, 0.6063], ["O", 0.611, 0.3018, 0.8613], ["O", 0.1351, 0.5054, 0.9103], ["O", 0.8896, 0.3092, 0.769], ["O", 0.4126, 0.5019, 0.6206], ["O", 0.9884, 0.9979, 0.5825], ["O", 0.0792, 0.653, 0.7707], ["Ga", 0.947, 0.3233, 0.9024], ["Nb", 0.9788, 0.874, 0.9374], ["O", 0.1501, 0.8509, 0.5817], ["O", 0.6621, 0.8227, 0.5809], ["Nb", 0.8326, 0.518, 0.9409], ["O", 0.9915, 0.1571, 0.6344], ["O", 0.2815, 0.8295, 0.9164], ["Nb", 0.0319, 0.3299, 0.7039], ["O", 0.4804, 0.3635, 0.7723], ["O", 0.419, 0.9904, 0.8625], ["O", 0.294, 0.1817, 0.8715], ["O", 0.1321, 0.4356, 0.6346], ["Ga", 0.1286, 0.1444, 0.89], ["O", 0.3256, 0.6599, 0.5825], ["Nb", 0.4822, 0.3143, 0.94], ["O", 0.8166, 0.3455, 0.624], ["O", 0.4939, 0.5042, 0.9672], ["O", 0.0249, 0.2159, 0.7339], ["Ga", 0.9297, 0.2885, 0.6413]]}, "structure_after_r2scan": {"lattice_angstrom": [[9.228, 5.328, 0.0], [-9.228, 5.328, 0.0], [0.0, 0.0, 49.954]], "sites_fractional": [["Si", 0.9972, 0.4991, 0.5486], ["Si", 0.1643, 0.8342, 0.5494], ["Si", 0.9983, 0.9976, 0.5489], ["Si", 0.1677, 0.3332, 0.5496], ["Si", 0.3308, 0.6616, 0.5505], ["Si", 0.3365, 0.1706, 0.5487], ["Si", 0.5026, 0.4992, 0.5471], ["Si", 0.6666, 0.8315, 0.5485], ["Si", 0.4996, 0.9989, 0.5482], ["Si", 0.6677, 0.3315, 0.5473], ["Si", 0.8331, 0.6639, 0.5475], ["Si", 0.8329, 0.164, 0.5487], ["C", 0.1665, 0.6669, 0.5374], ["C", 0.333, 0.0004, 0.5369], ["C", 0.1661, 0.1651, 0.5369], ["C", 0.3339, 0.4989, 0.5361], ["C", 0.4978, 0.8304, 0.5372], ["C", 0.502, 0.3327, 0.5351], ["C", 0.668, 0.6673, 0.5355], ["C", 0.8331, 0.9987, 0.5361], ["C", 0.667, 0.1648, 0.5357], ["C", 0.8324, 0.4982, 0.5351], ["C", 0.999, 0.8326, 0.5358], ["C", 0.9998, 0.3326, 0.5368], ["Si", 0.1668, 0.6667, 0.4989], ["Si", 0.333, 0.0, 0.4986], ["Si", 0.1665, 0.1663, 0.4987], ["Si", 0.3331, 0.4999, 0.4985], ["Si", 0.4991, 0.8322, 0.4987], ["Si", 0.5002, 0.333, 0.4978], ["Si", 0.667, 0.6671, 0.498], ["Si", 0.8333, 0.9997, 0.4983], ["Si", 0.6669, 0.1664, 0.498], ["Si", 0.8331, 0.4996, 0.4978], ["Si", 0.9998, 0.8333, 0.4982], ["Si", 0.9999, 0.3332, 0.4987], ["C", 0.1667, 0.5, 0.4857], ["C", 0.3333, 0.8333, 0.4857], ["C", 0.1667, 1.0, 0.4857], ["C", 0.3333, 0.3333, 0.4857], ["C", 0.5, 0.6667, 0.4857], ["C", 0.5, 0.1667, 0.4857], ["C", 0.6667, 0.5, 0.4857], ["C", 0.8333, 0.8333, 0.4857], ["C", 0.6667, 1.0, 0.4857], ["C", 0.8333, 0.3333, 0.4857], ["C", 0.0, 0.6667, 0.4857], ["C", 0.0, 0.1667, 0.4857], ["Si", 0.1667, 0.5, 0.4478], ["Si", 0.3333, 0.8333, 0.4478], ["Si", 0.1667, 1.0, 0.4478], ["Si", 0.3333, 0.3333, 0.4478], ["Si", 0.5, 0.6667, 0.4478], ["Si", 0.5, 0.1667, 0.4478], ["Si", 0.6667, 0.5, 0.4478], ["Si", 0.8333, 0.8333, 0.4478], ["Si", 0.6667, 1.0, 0.4478], ["Si", 0.8333, 0.3333, 0.4478], ["Si", 0.0, 0.6667, 0.4478], ["Si", 0.0, 0.1667, 0.4478], ["C", 0.1667, 0.6667, 0.4352], ["C", 0.3333, 0.0, 0.4352], ["C", 0.1667, 0.1667, 0.4352], ["C", 0.3333, 0.5, 0.4352], ["C", 0.5, 0.8333, 0.4352], ["C", 0.5, 0.3333, 0.4352], ["C", 0.6667, 0.6667, 0.4352], ["C", 0.8333, 0.0, 0.4352], ["C", 0.6667, 0.1667, 0.4352], ["C", 0.8333, 0.5, 0.4352], ["C", 0.0, 0.8333, 0.4352], ["C", 0.0, 0.3333, 0.4352], ["Si", 0.1667, 0.6667, 0.3974], ["Si", 0.3333, 0.0, 0.3974], ["Si", 0.1667, 0.1667, 0.3974], ["Si", 0.3333, 0.5, 0.3974], ["Si", 0.5, 0.8333, 0.3974], ["Si", 0.5, 0.3333, 0.3974], ["Si", 0.6667, 0.6667, 0.3974], ["Si", 0.8333, 0.0, 0.3974], ["Si", 0.6667, 0.1667, 0.3974], ["Si", 0.8333, 0.5, 0.3974], ["Si", 0.0, 0.8333, 0.3974], ["Si", 0.0, 0.3333, 0.3974], ["C", 1.0, 0.5, 0.3849], ["C", 0.1667, 0.8333, 0.3849], ["C", 0.0, 0.0, 0.3849], ["C", 0.1667, 0.3333, 0.3849], ["C", 0.3333, 0.6667, 0.3849], ["C", 0.3333, 0.1667, 0.3849], ["C", 0.5, 0.5, 0.3849], ["C", 0.6667, 0.8333, 0.3849], ["C", 0.5, 1.0, 0.3849], ["C", 0.6667, 0.3333, 0.3849], ["C", 0.8333, 0.6667, 0.3849], ["C", 0.8333, 0.1667, 0.3849], ["Si", 1.0, 0.5, 0.347], ["Si", 0.1667, 0.8333, 0.347], ["Si", 0.0, 0.0, 0.347], ["Si", 0.1667, 0.3333, 0.347], ["Si", 0.3333, 0.6667, 0.347], ["Si", 0.3333, 0.1667, 0.347], ["Si", 0.5, 0.5, 0.347], ["Si", 0.6667, 0.8333, 0.347], ["Si", 0.5, 1.0, 0.347], ["Si", 0.6667, 0.3333, 0.347], ["Si", 0.8333, 0.6667, 0.347], ["Si", 0.8333, 0.1667, 0.347], ["C", 0.1667, 0.6667, 0.3343], ["C", 0.3333, 0.0, 0.3343], ["C", 0.1667, 0.1667, 0.3343], ["C", 0.3333, 0.5, 0.3343], ["C", 0.5, 0.8333, 0.3343], ["C", 0.5, 0.3333, 0.3343], ["C", 0.6667, 0.6667, 0.3343], ["C", 0.8333, 0.0, 0.3343], ["C", 0.6667, 0.1667, 0.3343], ["C", 0.8333, 0.5, 0.3343], ["C", 0.0, 0.8333, 0.3343], ["C", 0.0, 0.3333, 0.3343], ["H", 0.1667, 0.6667, 0.3129], ["H", 0.3333, 0.0, 0.3129], ["H", 0.1667, 0.1667, 0.3129], ["H", 0.3333, 0.5, 0.3129], ["H", 0.5, 0.8333, 0.3129], ["H", 0.5, 0.3333, 0.3129], ["H", 0.6667, 0.6667, 0.3129], ["H", 0.8333, 0.0, 0.3129], ["H", 0.6667, 0.1667, 0.3129], ["H", 0.8333, 0.5, 0.3129], ["H", 0.0, 0.8333, 0.3129], ["H", 0.0, 0.3333, 0.3129], ["Si", 0.9953, 0.4999, 0.9995], ["Si", 0.1642, 0.836, 0.0002], ["Si", 0.0029, 0.0008, 0.001], ["Si", 0.1673, 0.3369, 0.9988], ["Si", 0.3336, 0.6702, 0.0008], ["Si", 0.3377, 0.1702, 0.0005], ["Si", 0.499, 0.5014, 0.9998], ["Si", 0.6672, 0.8329, 0.0015], ["Si", 0.4998, 0.0011, 0.9998], ["Si", 0.6677, 0.3366, 0.0005], ["Si", 0.8346, 0.6695, 0.0002], ["Si", 0.83, 0.1603, 0.9982], ["C", 0.165, 0.6676, 0.0118], ["C", 0.3331, 0.0007, 0.0125], ["C", 0.1694, 0.1705, 0.0119], ["C", 0.3329, 0.5027, 0.0123], ["C", 0.5008, 0.8356, 0.0131], ["C", 0.5016, 0.3369, 0.0129], ["C", 0.6664, 0.6661, 0.0127], ["C", 0.8347, 0.9997, 0.0126], ["C", 0.6671, 0.1677, 0.0115], ["C", 0.8325, 0.5019, 0.013], ["C", 0.0002, 0.8341, 0.0133], ["C", 0.997, 0.3316, 0.0108], ["Si", 0.1661, 0.6666, 0.0501], ["Si", 0.3332, 1.0, 0.0503], ["Si", 0.1673, 0.1676, 0.0501], ["Si", 0.3333, 0.5004, 0.0502], ["Si", 0.5, 0.8337, 0.0506], ["Si", 0.5004, 0.3344, 0.0505], ["Si", 0.6665, 0.666, 0.0504], ["Si", 0.8337, 0.0001, 0.0504], ["Si", 0.6669, 0.1668, 0.0499], ["Si", 0.833, 0.5003, 0.0505], ["Si", 0.0, 0.8331, 0.0507], ["Si", 0.9989, 0.3325, 0.0495], ["C", 0.1667, 0.5, 0.0629], ["C", 0.3333, 0.8333, 0.0629], ["C", 0.1667, 1.0, 0.0629], ["C", 0.3333, 0.3333, 0.0629], ["C", 0.5, 0.6667, 0.0629], ["C", 0.5, 0.1667, 0.0629], ["C", 0.6667, 0.5, 0.0629], ["C", 0.8333, 0.8333, 0.0629], ["C", 0.6667, 1.0, 0.0629], ["C", 0.8333, 0.3333, 0.0629], ["C", 0.0, 0.6667, 0.0629], ["C", 0.0, 0.1667, 0.0629], ["Si", 0.1667, 0.5, 0.1008], ["Si", 0.3333, 0.8333, 0.1008], ["Si", 0.1667, 1.0, 0.1008], ["Si", 0.3333, 0.3333, 0.1008], ["Si", 0.5, 0.6667, 0.1008], ["Si", 0.5, 0.1667, 0.1008], ["Si", 0.6667, 0.5, 0.1008], ["Si", 0.8333, 0.8333, 0.1008], ["Si", 0.6667, 1.0, 0.1008], ["Si", 0.8333, 0.3333, 0.1008], ["Si", 0.0, 0.6667, 0.1008], ["Si", 0.0, 0.1667, 0.1008], ["C", 0.1667, 0.6667, 0.1134], ["C", 0.3333, 0.0, 0.1134], ["C", 0.1667, 0.1667, 0.1134], ["C", 0.3333, 0.5, 0.1134], ["C", 0.5, 0.8333, 0.1134], ["C", 0.5, 0.3333, 0.1134], ["C", 0.6667, 0.6667, 0.1134], ["C", 0.8333, 0.0, 0.1134], ["C", 0.6667, 0.1667, 0.1134], ["C", 0.8333, 0.5, 0.1134], ["C", 0.0, 0.8333, 0.1134], ["C", 0.0, 0.3333, 0.1134], ["Si", 0.1667, 0.6667, 0.1512], ["Si", 0.3333, 0.0, 0.1512], ["Si", 0.1667, 0.1667, 0.1512], ["Si", 0.3333, 0.5, 0.1512], ["Si", 0.5, 0.8333, 0.1512], ["Si", 0.5, 0.3333, 0.1512], ["Si", 0.6667, 0.6667, 0.1512], ["Si", 0.8333, 0.0, 0.1512], ["Si", 0.6667, 0.1667, 0.1512], ["Si", 0.8333, 0.5, 0.1512], ["Si", 0.0, 0.8333, 0.1512], ["Si", 0.0, 0.3333, 0.1512], ["C", 1.0, 0.5, 0.1637], ["C", 0.1667, 0.8333, 0.1637], ["C", 0.0, 0.0, 0.1637], ["C", 0.1667, 0.3333, 0.1637], ["C", 0.3333, 0.6667, 0.1637], ["C", 0.3333, 0.1667, 0.1637], ["C", 0.5, 0.5, 0.1637], ["C", 0.6667, 0.8333, 0.1637], ["C", 0.5, 1.0, 0.1637], ["C", 0.6667, 0.3333, 0.1637], ["C", 0.8333, 0.6667, 0.1637], ["C", 0.8333, 0.1667, 0.1637], ["Si", 1.0, 0.5, 0.2016], ["Si", 0.1667, 0.8333, 0.2016], ["Si", 0.0, 0.0, 0.2016], ["Si", 0.1667, 0.3333, 0.2016], ["Si", 0.3333, 0.6667, 0.2016], ["Si", 0.3333, 0.1667, 0.2016], ["Si", 0.5, 0.5, 0.2016], ["Si", 0.6667, 0.8333, 0.2016], ["Si", 0.5, 1.0, 0.2016], ["Si", 0.6667, 0.3333, 0.2016], ["Si", 0.8333, 0.6667, 0.2016], ["Si", 0.8333, 0.1667, 0.2016], ["C", 0.1667, 0.6667, 0.2142], ["C", 0.3333, 0.0, 0.2142], ["C", 0.1667, 0.1667, 0.2142], ["C", 0.3333, 0.5, 0.2142], ["C", 0.5, 0.8333, 0.2142], ["C", 0.5, 0.3333, 0.2142], ["C", 0.6667, 0.6667, 0.2142], ["C", 0.8333, 0.0, 0.2142], ["C", 0.6667, 0.1667, 0.2142], ["C", 0.8333, 0.5, 0.2142], ["C", 0.0, 0.8333, 0.2142], ["C", 0.0, 0.3333, 0.2142], ["H", 0.1667, 0.6667, 0.2357], ["H", 0.3333, 0.0, 0.2357], ["H", 0.1667, 0.1667, 0.2357], ["H", 0.3333, 0.5, 0.2357], ["H", 0.5, 0.8333, 0.2357], ["H", 0.5, 0.3333, 0.2357], ["H", 0.6667, 0.6667, 0.2357], ["H", 0.8333, 0.0, 0.2357], ["H", 0.6667, 0.1667, 0.2357], ["H", 0.8333, 0.5, 0.2357], ["H", 0.0, 0.8333, 0.2357], ["H", 0.0, 0.3333, 0.2357], ["O", 0.3199, 0.2394, 0.6353], ["Nb", 0.7229, 0.0608, 0.7937], ["O", 0.6623, 0.501, 0.621], ["Nb", 0.6426, 0.1465, 0.606], ["O", 0.031, 0.4062, 0.7208], ["Nb", 0.0243, 0.852, 0.6093], ["O", 0.6552, 0.4679, 0.9261], ["O", 0.8261, 0.8234, 0.6206], ["O", 0.506, 0.1592, 0.9158], ["O", 0.7326, 0.4318, 0.8115], ["O", 0.5114, 0.0125, 0.5812], ["O", 0.5781, 0.0899, 0.7785], ["Nb", 0.664, 0.4351, 0.7784], ["O", 0.7888, 0.4299, 0.7534], ["O", 0.356, 0.1981, 0.5813], ["O", 0.0364, 0.1169, 0.8652], ["Nb", 0.7376, 0.989, 0.9353], ["Nb", 0.4584, 0.3321, 0.6096], ["O", 0.3833, 0.565, 0.9218], ["O", 0.532, 0.2039, 0.6244], ["O", 0.3444, 0.688, 0.9672], ["O", 0.719, 0.0582, 0.6273], ["O", 0.0113, 0.9918, 0.9686], ["O", 0.203, 0.104, 0.7757], ["O", 0.1287, 0.9974, 0.9155], ["O", 0.9674, 0.7865, 0.7686], ["O", 0.9627, 0.6917, 0.9228], ["O", 0.8413, 0.891, 0.9259], ["Ga", 0.3292, 0.8498, 0.9515], ["O", 0.3475, 0.295, 0.9209], ["O", 0.5213, 0.501, 0.5795], ["O", 0.5921, 0.912, 0.8155], ["O", 0.5544, 0.757, 0.6323], ["O", 0.5531, 0.8371, 0.9241], ["Ga", 0.4215, 0.8494, 0.8348], ["O", 0.8656, 0.3933, 0.918], ["O", 0.8938, 0.5779, 0.8603], ["O", 0.1682, 0.3462, 0.9666], ["O", 0.6615, 0.8239, 0.9686], ["O", 0.8853, 0.2093, 0.6776], ["Ga", 0.2487, 0.49, 0.6051], ["O", 0.8473, 0.6784, 0.9674], ["O", 0.836, 0.6531, 0.5804], ["O", 0.1772, 0.2872, 0.682], ["O", 0.1007, 0.2639, 0.9109], ["O", 0.9786, 0.4996, 0.5814], ["Nb", 0.3728, 0.0588, 0.7807], ["O", 0.9354, 0.3226, 0.8645], ["Nb", 0.1673, 0.5091, 0.8028], ["Nb", 0.6154, 0.6757, 0.611], ["Nb", 0.9988, 0.2143, 0.8399], ["O", 0.493, 0.9945, 0.9668], ["O", 0.3062, 0.6908, 0.8106], ["O", 0.6692, 0.3492, 0.9674], ["O", 0.795, 0.9473, 0.773], ["O", 0.1653, 0.8431, 0.9666], ["O", 0.6752, 0.3283, 0.5808], ["Ga", 0.1705, 0.2601, 0.6443], ["O", 0.9722, 0.6619, 0.6263], ["O", 0.6545, 0.6069, 0.7748], ["O", 0.2783, 0.898, 0.7578], ["O", 0.8024, 0.1219, 0.9091], ["Ga", 0.1053, 0.7443, 0.7651], ["O", 0.9762, 0.5048, 0.9671], ["O", 0.3761, 0.7182, 0.8635], ["O", 0.8123, 0.1253, 0.9657], ["O", 0.8057, 0.1827, 0.8239], ["O", 0.1732, 0.3802, 0.8304], ["Nb", 0.48, 0.1504, 0.8775], ["O", 0.3445, 0.9748, 0.8124], ["Ga", 0.8037, 0.7874, 0.7729], ["O", 0.3655, 0.1838, 0.9681], ["O", 0.1334, 0.9634, 0.6338], ["Ga", 0.9413, 0.3957, 0.7526], ["Ga", 0.2466, 0.3834, 0.9342], ["O", 0.9906, 0.1099, 0.8075], ["Nb", 0.0703, 0.1696, 0.7717], ["O", 0.1713, 0.3359, 0.5819], ["Ga", 0.5051, 0.6754, 0.95], ["Nb", 0.3216, 0.68, 0.899], ["Nb", 0.8336, 0.4167, 0.8448], ["Ga", 0.8438, 0.0038, 0.6056], ["O", 0.8191, 0.1471, 0.5817], ["O", 0.1844, 0.3687, 0.7766], ["O", 0.0028, 0.4842, 0.8183], ["Nb", 0.843, 0.5082, 0.6065], ["O", 0.643, 0.3007, 0.8617], ["O", 0.1446, 0.5232, 0.8997], ["O", 0.895, 0.231, 0.7712], ["O", 0.4134, 0.4913, 0.6208], ["O", 0.9853, 0.9871, 0.5822], ["O", 0.0925, 0.5701, 0.7683], ["Ga", 0.9679, 0.3212, 0.9016], ["Nb", 0.9956, 0.869, 0.9391], ["O", 0.1522, 0.8466, 0.5819], ["O", 0.6723, 0.8297, 0.5817], ["Nb", 0.8452, 0.5144, 0.9408], ["O", 0.986, 0.1289, 0.6316], ["O", 0.2935, 0.8198, 0.9162], ["Nb", 0.024, 0.2503, 0.703], ["O", 0.4822, 0.2758, 0.7756], ["O", 0.4578, 0.9904, 0.8611], ["O", 0.3217, 0.1707, 0.8721], ["O", 0.126, 0.407, 0.6349], ["Ga", 0.1717, 0.1538, 0.8939], ["O", 0.3273, 0.6501, 0.5832], ["Nb", 0.4994, 0.2941, 0.9397], ["O", 0.8222, 0.3388, 0.6251], ["O", 0.4927, 0.5055, 0.9665], ["O", 0.0216, 0.1369, 0.7338], ["Ga", 0.9168, 0.2524, 0.6405]]}, "definitions": "The barrier for holes is the channel's valence edge less the insulator's, and that for electrons is the insulator's conduction edge less the channel's. By our own rule, the glass's valence edge passes over one filled level for every 20 anions, which in oxides usually puts it 0.2 to 0.7 eV under the highest, and with nitrogen can put it further. Its conduction edge passes over up to as many empty levels that are spread over fewer than ten atoms.", "run_times": ["r²SCAN and HSE06 on the channel's crystal (8 atoms): 8 s on 16 vCPUs (Intel Xeon).", "melt, quench and vibrations of the glass with PET-MAD, 6 runs (105 atoms): 1,709 to 2,204 s each on 4 vCPUs (AMD EPYC, Intel Xeon).", "r²SCAN relaxation of the glass in the DFT code, 6 runs (105 atoms): 209 to 713 s each on 16 vCPUs (AMD EPYC).", "levels of the glass in the DFT code, once with HSE06 and twice with dielectric-dependent PBE0, 6 runs (105 atoms): 362 to 730 s each on 16 vCPUs (AMD EPYC, Intel Xeon).", "melt and quench of the insulator on the channel with PET-MAD, 10 runs (279 atoms): 1,047 to 1,952 s each on 16 vCPUs (AMD EPYC, Intel Xeon).", "r²SCAN relaxation of the stack in the DFT code, 10 runs (375 atoms): 314 to 676 s each on 16 vCPUs (AMD EPYC, Intel Xeon)."]}